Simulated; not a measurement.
{"formula": "Al5C3N", "space_group": "P6_3mc", "property": "Bader charges", "method": {"name": "r²SCAN, with Bader's analysis of the density", "program": "our DFT code", "known_error": "In our tests on over 100 crystals, our DFT code's and VASP's mean charges of an element differed by 0.01 e in the median, and by about 0.3 e at most, in perchlorates, where our DFT code's match a calculation with all the electrons."}, "notes": ["Sites are numbered by element in the order of the structure's list, and are given only where an element's atoms differ by 0.05 e or more.", "A Bader charge is not an oxidation state: in a salt it's usually smaller, and in an alloy it also counts how the atoms share the space.", "Our own script averages the atoms' charges, and gives any maximum of the density on a bond between two like atoms of a non-metal or metalloid to those atoms.", "The remaining notes are on the crystal's structure and ground state.", "A real form can lie above another if it is made at high pressure or temperature. DFT can also misrank two forms, as r²SCAN puts rutile above anatase, and hcp Co above bcc.", "The gap in r²SCAN is typically 20 to 30% too narrow, by our tests."], "caution": "The crystal's structure or ground state is in some doubt; see the notes after the results.", "structure": {"cell": {"a": 3.289, "c": 21.682}, "sites": [["Al", "2a", 0, 0, 0], ["Al", "2a", 0, 0, 0.1883], ["Al", "2b", "1/3", "2/3", 0.0846], ["Al", "2b", "1/3", "2/3", 0.3028], ["Al", "2b", "1/3", "2/3", 0.8946], ["C", "2a", 0, 0, 0.0985], ["C", "2a", 0, 0, 0.3455], ["C", "2b", "1/3", "2/3", 0.9817], ["N", "2b", "1/3", "2/3", 0.218]], "relaxed_in": "r²SCAN", "starting_structure": "a measured one from the Crystallography Open Database"}, "values": {"mean_charges_e": {"Al": 2.4, "C": -3.17, "N": -2.48}, "charges_of_unlike_sites_e": {"Al1": 2.4, "Al2": 2.44, "Al3": 2.4, "Al4": 2.39, "Al5": 2.34, "C1": -3.16, "C2": -3.2, "C3": -3.14}, "mean_basin_volumes_Å3": {"Al": 4.3, "C": 20.5, "N": 18.9}}, "ground_state": {"method": "r²SCAN", "program": "our DFT code", "energy_above_hull_meV_per_atom": 54, "magnetic_order": "none"}, "notes_on_the_results": {"notes": ["The remaining notes are on the crystal's structure and ground state.", "Another structure of this formula, one from the Materials Project in space group P6_3/mmc, lies 8 meV per atom below the crystal."]}, "run_times": {"this_property": ["Our DFT code, r²SCAN single point with Bader charges (18 atoms, 242 k-points): 25 s on 4 vCPUs (Intel Xeon)."]}}